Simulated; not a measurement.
{"formula": "CuFeCm2O6", "space_group": "P2_1/c", "property": "relaxed structure and formation energy", "method": {"name": "r²SCAN+U (U = 2.5 eV on Fe)", "program": "dft", "known_error": "On oxides and halides with a U in our tests, it missed measured formation enthalpies by 0.03 eV per atom and volumes by 1% on average."}, "notes": ["DFT took every step of the relaxation. No distortion of lower symmetry was looked for, except any that an order of spins or orbitals brings, so the crystal may be unstable against one.", "The values with spin–orbit coupling rest on a further run, with no atom moved and the spins started along c. All the others leave it out. With Pa to Cm we haven't tested the coupling's effect on the formation energy against measurement, and it can differ much between functionals and between programs.", "The hull is built from a list of measured and predicted phases of these elements, in the same method. Most of those were relaxed by a learned potential and then loosely by DFT, which in a few left the potential's cell as it was.", "The energies of the metals with a U, and of O₂, F₂ and Cl₂, each have a shift that is fitted to measured formation enthalpies.", "The density takes Cm's mass number as 247.", "A label such as O1 counts that element's sites, in the structure's order.", "Our list of phases has no other structure of this formula, so none was compared.", "Nearly all the compounds of Cm from which the hull is built are copies of like elements' compounds, so a missing competing phase is likelier than usual.", "r²SCAN binds monovalent Cu in oxides too weakly against divalent Cu and the metal, by about 0.1 eV for each Cu atom in our test against measurement. So it makes Cu₂O unstable against CuO and Cu, though the real one is stable.", "Curium has no stable isotope, so this crystal is radioactive.", "With spin–orbit coupling a gap in r²SCAN+U is usually too narrow, so it needn't be nearer the real one than the gap without.", "r²SCAN+U can choose the wrong magnetic order, or give one to a crystal that really has none."], "caution": "Some of these results are doubtful; see the notes after them.", "structure": {"cell": {"a": 5.387, "b": 5.57, "c": 9.402, "beta": 125.13}, "sites": [["Cu", "2a", 0, 0, 0], ["Fe", "2d", 0.5, 0, 0.5], ["Cm", "4e", 0.2636, 0.0565, 0.7497], ["O", "4e", 0.1623, 0.0228, 0.2506], ["O", "4e", 0.2524, 0.7046, 0.0464], ["O", "4e", 0.3431, 0.2071, 0.0471]], "relaxed_in": "r²SCAN+U (U = 2.5 eV on Fe)", "before_relaxation": {"source": "a guess, made by putting other elements into another crystal's structure, with its cell estimated from like compounds, by learned potentials and a fit to DFT's volumes", "space_group": "P2_1/c", "cell": {"a": 5.421, "b": 5.472, "c": 9.343, "beta": 125.08}, "sites": [["Cu", "2a", 0, 0, 0], ["Fe", "2d", 0.5, 0, 0.5], ["Cm", "4e", 0.2654, 0.0638, 0.7497], ["O", "4e", 0.154, 0.0286, 0.2507], ["O", "4e", 0.2545, 0.6987, 0.0501], ["O", "4e", 0.352, 0.2036, 0.0506]]}}, "values": {"formation_energy_eV_per_atom": -2.472, "energy_above_hull_meV_per_atom": 13, "band_gap_eV": 0.77, "gap_is_direct": false, "least_direct_gap_eV": 0.9, "density_g_per_cm3": 10.21, "volume_Å3_per_atom": 11.54, "magnetic_order": "ferrimagnetic", "kind_of_order_is_decided_in_this_method": true, "net_moment_μB_per_formula_unit": 3.0, "formation_energy_with_spin_orbit_eV_per_atom": -2.458, "band_gap_with_spin_orbit_eV": 0.43, "dimensions_of_bonding": 3, "is_polar": false, "nearest_neighbours_Å": {"Fe–O": 1.98, "Cu–O": 1.99, "Cm–O": 2.33}, "neighbours": {"Cu": "6 O (2 at 1.99, 2 at 2.00 and 2 at 2.02 Å) [CuO₆ octahedron]", "Fe": "6 O (4 at 1.98 and 2 at 2.00 Å) [FeO₆ octahedron]", "Cm": "8 O at 2.33 to 2.71 Å [1 more O at 3.13 Å]", "O1": "1 Fe at 1.98 Å, 1 Cu at 1.99 Å (Fe–O–Cu 151°) and 2 Cm at 2.33 and 2.41 Å", "O2": "1 Fe at 1.98 Å, 1 Cu at 2.02 Å (Fe–O–Cu 151°) and 3 Cm (1 at 2.38, 1 at 2.55 and 1 at 2.69 Å)", "O3": "1 Cu at 2.00 Å, 1 Fe at 2.00 Å (Cu–O–Fe 151°) and 3 Cm (1 at 2.37, 1 at 2.55 and 1 at 2.71 Å)"}, "shortest_distances_of_other_pairs_Å": {"Cu–Cm": 3.13, "Fe–Cm": 3.13, "Cm–Cm": 3.77, "Cu–Fe": 3.84}, "lowest_mixture_of_other_formulas": [{"formula": "FeCmO3", "space_group": "Pnma", "share_of_atoms": 0.5, "formation_energy_eV_per_atom": -2.718, "structure_is_by_analogy": true}, {"formula": "Cu2CmO4", "space_group": "I4_1/a", "share_of_atoms": 0.35, "formation_energy_eV_per_atom": -1.877, "structure_is_by_analogy": true}, {"formula": "CmO2", "space_group": "Fm-3m", "share_of_atoms": 0.15, "formation_energy_eV_per_atom": -3.125}], "energy_above_that_mixture_meV_per_atom": 13}, "notes_on_the_results": {"notes": ["Through its 6 O, Cu shares faces with 2 Cm, edges with 4 Cm, and corners with 6 Fe and 2 Cm. Through its 6 O, Fe shares faces with 2 Cm, edges with 4 Cm, and corners with 6 Cu and 2 Cm. Through its 8 O, Cm shares faces with 1 Cu and 1 Fe, edges with 2 Cu, 2 Fe and 4 Cm, and corners with 1 Cu, 1 Fe and 6 Cm.", "The formation energy is relative to fcc Cu, Fe's fitted energy, antiferromagnetic distorted double hcp Cm and O₂'s fitted energy.", "The relaxed crystal is itself among the listed phases, one built by analogy with a form of Pr₂CuFeO₆.", "Occupations of the d shells' natural orbitals, out of 1 for each spin, with U = 2.5 eV on Fe: Fe, majority 1.00 × 3, 0.96, 0.95 and minority 0.29 × 2, 0.12, 0.11, 0.10.", "The band gap is indirect, from a point near k = (0.4, 0.08, −0.9) to a point near k = (0.37, 0.4, −0.34). Both edges of the gap belong to the majority spin. The least direct gap within one spin lies at a point near k = (0.03, 0.48, −0.51). Here k is in the reciprocal axes of the conventional cell.", "The crystal has moments on Cu, which has no U, and in our tests on such compounds the gap in r²SCAN+U was typically a third of HSE06's."]}, "run_times": {"relaxation_and_ground_state": ["r²SCAN+U single point, 2 runs (20 atoms, 36 k-points, spin-polarised): 73 s to 2.4 min each on 4 vCPUs (Intel Xeon).", "r²SCAN+U single point, 57 runs (spin-polarised): from 13 s (20 atoms, 60 k-points, light settings) to 3.4 min (40 atoms, 32 k-points, light settings) on 16 vCPUs, summing to 64 min.", "r²SCAN+U relaxation, 3 runs (20 atoms, 90 k-points, spin-polarised): from 3.9 min (6 steps) to 4.4 min (7 steps) on 16 vCPUs (Intel Xeon), summing to 13 min.", "r²SCAN+U single point with band energies, 4 runs (20 atoms, spin-polarised): from 1.7 min (60 k-points, bands at 21 k-points) to 6.4 min (180 k-points, bands at 168 k-points) on 16 vCPUs (Intel Xeon), summing to 15 min.", "r²SCAN+U+SOC single point with band energies, 2 runs (20 atoms, 60 k-points): 13 min (bands at 21 k-points) and 41 min (with a search for the band edges over many further k-points) on 16 vCPUs (Intel Xeon).", "Together these used 39 vCPU-hours."]}}